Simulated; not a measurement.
{"series": "Guests in place of Sc at the coincidence interface of Al3Sc(111) with hcp Co(0001)", "what_changes": "the guest", "about": "These values are gathered from the members' own records, and the series may have further members that aren't given here. A pair of members is compared in the methods that have both. The methods disagree on it if two put it in opposite orders, each by more than any stated margin, and it's otherwise too close to tell if one is within that margin. Signs are counted likewise. A percentage is null where the mean size is within the margin. Agreement between methods doesn't show that they're right.", "quantities": [{"quantity": "segregation energy, in eV: the guest's lowest form at the interface less its lowest in the bulk, so negative where it's bound", "methods_and_checks": ["A guest is kept to its named sort of site, in the bulk too, though it may prefer another. In our tests on 6 cases at interfaces, twice the area moved the lowest segregation energy by 0.04 eV on average (8% of the mean size, and at most 0.11 eV), and the change in the work of separation by 0.07 eV on average (8% of the mean size, and at most 0.18 eV). Harder searches on other potentials found a form over 0.05 eV lower, in the bulk or at the interface, in none of 20 random cases, and on the faces in 4 of 20. None of those tests had a compound wire or SiO2. Too few measurements could be compared to pass or fail our segregation energies at interfaces. Against the only one, a loosely measured enthalpy at Al's interface with Al₂O₃, r²SCAN bound the guest too weakly, by 57% of the measured size."], "members": [{"member": "Al in place of Sc"}, {"member": "S in place of Sc"}, {"member": "Cl in place of Sc"}]}, {"quantity": "change in the ideal work of separation, in eV for each guest, when the interface is parted into two free faces, with the guest on the face of the wire", "methods_and_checks": ["A guest is kept to its named sort of site, in the bulk too, though it may prefer another. In our tests on 6 cases at interfaces, twice the area moved the lowest segregation energy by 0.04 eV on average (8% of the mean size, and at most 0.11 eV), and the change in the work of separation by 0.07 eV on average (8% of the mean size, and at most 0.18 eV). Harder searches on other potentials found a form over 0.05 eV lower, in the bulk or at the interface, in none of 20 random cases, and on the faces in 4 of 20. None of those tests had a compound wire or SiO2. This sort missed its lab check, of the sign of a guest's effect on adhesion. With the guest in the lowest form that counted on either face, r²SCAN (in some cases r²SCAN+rVV10) had the right sign in 12 of 13 cases where it lowers a measured adhesion, and in 6 of 11 where it raises one (3 of 11 before we found values on oxides' faces unsound, and stopped counting them). With the guest kept on the wire's face those were 9 of 13 and 9 of 11. Most of the measurements are loose, and a bare face can be far more reactive than a real one."], "members": [{"member": "Al in place of Sc"}, {"member": "S in place of Sc"}, {"member": "Cl in place of Sc"}]}, {"quantity": "change in the ideal work of separation, in eV for each guest, when the interface is parted into two free faces, with the guest on the face of the other material", "methods_and_checks": ["A guest is kept to its named sort of site, in the bulk too, though it may prefer another. In our tests on 6 cases at interfaces, twice the area moved the lowest segregation energy by 0.04 eV on average (8% of the mean size, and at most 0.11 eV), and the change in the work of separation by 0.07 eV on average (8% of the mean size, and at most 0.18 eV). Harder searches on other potentials found a form over 0.05 eV lower, in the bulk or at the interface, in none of 20 random cases, and on the faces in 4 of 20. None of those tests had a compound wire or SiO2. This sort missed its lab check, of the sign of a guest's effect on adhesion. With the guest in the lowest form that counted on either face, r²SCAN (in some cases r²SCAN+rVV10) had the right sign in 12 of 13 cases where it lowers a measured adhesion, and in 6 of 11 where it raises one (3 of 11 before we found values on oxides' faces unsound, and stopped counting them). With the guest kept on the wire's face those were 9 of 13 and 9 of 11. Most of the measurements are loose, and a bare face can be far more reactive than a real one."], "members": [{"member": "Al in place of Sc"}, {"member": "S in place of Sc"}, {"member": "Cl in place of Sc"}]}]}